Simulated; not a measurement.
{"formula": "BaSrLaWO6", "space_group": "P-1", "property": "phonon spectrum", "method": {"name": "harmonic phonons by finite displacements in r²SCAN+U", "program": "The DFT code for the forces and phonopy 4.13 for the interpolation, with our own scripts for the force constants and sums", "known_error": "In our tests of r²SCAN on magnetic insulators, mostly with a U, the highest optical frequency at Γ, without any longitudinal shift, was typically 1% from the measured one and at worst 35% (17 crystals), and the entropy, which lacks the spins' part, up to 22% too low (4)."}, "notes": ["The force constants are from frozen waves at 8 distinct wavevectors, on a superlattice that is at least 11 Å across.", "The LO–TO splitting is from Born charges and ε∞ found by perturbation theory with PBEsol+U, on the crystal as relaxed in PBEsol+U, with a U of 6.2 eV on W, so the longitudinal modes and the highest frequency are less sure than the rest.", "The sums over the modes are given whether or not the crystal survives to each temperature, and leave out anharmonicity, thermal expansion and the spins' part.", "An instability between the calculated wavevectors could be missed, as could a weak one to a uniform strain.", "The Debye temperature is that of a Debye spectrum with the same mean frequency, and can lie far from the usual one, which rests on the sound waves.", "The dispersion's lines are in the reciprocal axes of the conventional cell, and run from Γ up to the wave that doubles the primitive cell. A point with * is interpolated, which is least sure for the lowest branches, and can make a real mode imaginary. At ζ = 0 the longitudinal modes have their shift for that direction.", "Wavevectors q are in the reciprocal axes of the conventional cell.", "The values leave out spin–orbit coupling.", "The remaining notes are on the crystal's structure and ground state.", "The gap in r²SCAN+U may be too narrow, but a U on Mo or W can also open a gap in a crystal that is really a metal.", "The magnetic orders were compared without spin–orbit coupling, which is strong on W, and can change which is lowest.", "r²SCAN+U can choose the wrong magnetic order, or give one to a crystal that really has none.", "A U can give moments to a compound with one d electron that really has none, as it does the metal SrVO₃, and VO₂, whose ions really pair."], "caution": "The crystal's structure or ground state is in some doubt; see the notes after the results.", "structure": {"cell": {"a": 5.998, "b": 6.035, "c": 8.593, "alpha": 90.15, "beta": 89.69, "gamma": 89.9}, "sites": [["Ba", "2i", 0.0035, 0.528, 0.7523], ["Sr", "2i", 0.4968, 0.0356, 0.7474], ["La", "1a", 0, 0, 0], ["La", "1h", 0.5, 0.5, 0.5], ["W", "1b", 0, 0, 0.5], ["W", "1e", 0.5, 0.5, 0], ["O", "2i", 0.0833, 0.0021, 0.2705], ["O", "2i", 0.1787, 0.2607, 0.5322], ["O", "2i", 0.2283, 0.3102, 0.9703], ["O", "2i", 0.2748, 0.8159, 0.5455], ["O", "2i", 0.3284, 0.7641, 0.9533], ["O", "2i", 0.4399, 0.5431, 0.2298]], "relaxed_in": "r²SCAN+U (U = 3 eV on W)", "starting_structure": "a calculated one from the Materials Project"}, "values": {"has_imaginary_modes": false, "highest_frequency_cm-1": 768, "optical_frequencies_at_gamma_cm-1": [65, 67, 69, 75, 82, 87, 95, 100, 103, 105, 111, 116, 120, 124, 124, 134, 142, 147, 155, 158, 167, 174, 175, 181, 194, 202, 222, 225, 235, 235, 246, 248, 272, 273, 277, 287, 307, 314, 336, 338, 341, 355, 370, 392, 404, 454, 460, 464, 483, 492, 513, 515, 524, 553, 654, 753, 767], "frequencies_at_zone_boundary_cm-1": {"q = (1/2, 0, 1/2)": [31, 44, 61, 65, 69, 73, 80, 82, 84, 85, 94, 98, 102, 113, 125, 130, 134, 139, 142, 148, 152, 153, 154, 160, 170, 176, 186, 194, 214, 214, 220, 228, 241, 261, 262, 267, 281, 301, 309, 311, 316, 327, 340, 360, 386, 391, 396, 408, 480, 485, 498, 505, 507, 507, 524, 549, 678, 687, 740, 746], "q = (1/2, 1/2, 0)": [35, 46, 56, 63, 74, 75, 78, 80, 84, 88, 92, 94, 97, 102, 107, 112, 117, 124, 140, 151, 158, 158, 162, 165, 170, 181, 186, 189, 222, 222, 228, 235, 242, 263, 268, 270, 282, 299, 301, 320, 332, 334, 335, 356, 393, 395, 404, 409, 453, 457, 467, 480, 503, 523, 525, 536, 651, 674, 745, 757], "q = (0, 0, 1/2)": [36, 45, 46, 49, 73, 80, 86, 88, 92, 94, 98, 100, 110, 112, 116, 116, 132, 136, 137, 140, 148, 154, 158, 166, 168, 177, 184, 187, 203, 218, 227, 234, 240, 245, 250, 272, 276, 280, 301, 315, 325, 332, 352, 353, 381, 381, 389, 394, 460, 481, 492, 497, 503, 513, 522, 545, 644, 645, 757, 763], "q = (0, 1/2, 1/2)": [36, 51, 63, 66, 68, 69, 75, 78, 80, 81, 92, 96, 123, 127, 127, 135, 138, 143, 144, 149, 152, 158, 160, 163, 168, 172, 181, 189, 210, 218, 225, 229, 243, 255, 274, 283, 289, 296, 301, 314, 326, 337, 339, 348, 377, 384, 390, 395, 481, 487, 488, 495, 506, 521, 525, 549, 683, 688, 743, 749], "q = (0, 1/2, 0)": [46, 61, 63, 63, 69, 71, 74, 77, 79, 92, 95, 100, 100, 109, 126, 131, 133, 135, 141, 144, 151, 162, 165, 168, 172, 185, 190, 190, 209, 212, 229, 230, 248, 259, 268, 274, 278, 289, 314, 314, 320, 342, 344, 350, 372, 376, 398, 399, 455, 466, 489, 495, 506, 518, 530, 552, 683, 689, 744, 750], "q = (1/2, 0, 0)": [51, 53, 60, 65, 70, 74, 76, 77, 84, 89, 93, 98, 105, 111, 119, 120, 127, 131, 139, 144, 152, 155, 164, 169, 169, 173, 180, 182, 210, 214, 224, 238, 252, 254, 268, 269, 275, 297, 307, 308, 316, 327, 351, 353, 385, 395, 401, 405, 456, 466, 487, 505, 508, 513, 527, 548, 679, 683, 742, 746], "q = (1/2, 1/2, 1/2)": [55, 58, 59, 61, 66, 67, 75, 84, 86, 86, 87, 94, 99, 99, 108, 109, 130, 137, 144, 145, 153, 162, 163, 169, 176, 178, 182, 189, 209, 209, 237, 248, 249, 252, 269, 279, 285, 298, 308, 314, 326, 330, 340, 361, 392, 393, 405, 412, 454, 479, 485, 491, 497, 520, 527, 532, 656, 672, 744, 756]}, "dispersion_cm-1": {"(ζ, 0, 0)": {"ζ = 0": [0, 0, 0, 65, 67, 69, 77, 82, 88, 96, 99, 103, 105, 111, 120, 122, 124, 127, 134, 142, 148, 158, 165, 167, 174, 178, 192, 194, 208, 225, 225, 235, 237, 246, 248, 273, 274, 285, 298, 314, 330, 338, 340, 355, 370, 381, 392, 405, 454, 462, 469, 485, 506, 515, 524, 553, 649, 654, 753, 767], "ζ = 1/4*": [30, 41, 61, 63, 67, 73, 77, 79, 87, 91, 99, 102, 103, 111, 115, 123, 125, 128, 133, 137, 148, 156, 166, 170, 175, 183, 183, 189, 207, 219, 225, 238, 242, 254, 260, 270, 272, 291, 298, 313, 323, 333, 348, 356, 373, 390, 396, 406, 455, 465, 477, 492, 513, 515, 521, 552, 662, 665, 747, 761], "ζ = 1/2": [51, 53, 60, 65, 70, 74, 76, 77, 84, 89, 93, 98, 105, 111, 119, 120, 127, 131, 139, 144, 152, 155, 164, 169, 169, 173, 180, 182, 210, 214, 224, 238, 252, 254, 268, 269, 275, 297, 307, 308, 316, 327, 351, 353, 385, 395, 401, 405, 456, 466, 487, 505, 508, 513, 527, 548, 679, 683, 742, 746]}, "(0, ζ, 0)": {"ζ = 0": [0, 0, 0, 66, 67, 72, 78, 82, 87, 95, 99, 103, 106, 111, 117, 120, 124, 130, 134, 142, 154, 158, 158, 171, 174, 179, 189, 194, 211, 225, 226, 235, 235, 247, 253, 273, 276, 286, 306, 314, 326, 337, 338, 355, 365, 370, 392, 404, 454, 463, 469, 490, 502, 515, 524, 553, 654, 668, 753, 767], "ζ = 1/4*": [33, 41, 57, 59, 72, 74, 77, 81, 84, 94, 96, 99, 105, 109, 114, 118, 130, 134, 141, 143, 152, 158, 161, 170, 177, 180, 188, 195, 214, 221, 226, 230, 244, 251, 259, 273, 277, 287, 310, 313, 325, 335, 346, 355, 364, 373, 395, 402, 454, 465, 483, 493, 495, 518, 531, 552, 663, 678, 749, 762], "ζ = 1/2": [46, 61, 63, 63, 69, 71, 74, 77, 79, 92, 95, 100, 100, 109, 126, 131, 133, 135, 141, 144, 151, 162, 165, 168, 172, 185, 190, 190, 209, 212, 229, 230, 248, 259, 268, 274, 278, 289, 314, 314, 320, 342, 344, 350, 372, 376, 398, 399, 455, 466, 489, 495, 506, 518, 530, 552, 683, 689, 744, 750]}, "(0, 0, ζ)": {"ζ = 0": [0, 0, 0, 65, 67, 71, 77, 82, 89, 95, 99, 103, 105, 115, 120, 120, 124, 125, 134, 142, 147, 157, 158, 171, 174, 181, 194, 199, 202, 222, 225, 235, 236, 246, 248, 273, 273, 287, 290, 314, 335, 338, 340, 355, 370, 371, 392, 404, 456, 460, 481, 491, 513, 515, 524, 553, 625, 654, 753, 767], "ζ = 1/4*": [22, 25, 49, 59, 62, 76, 79, 85, 85, 97, 101, 103, 112, 115, 116, 120, 125, 128, 137, 142, 145, 151, 161, 169, 174, 182, 185, 193, 203, 219, 231, 232, 236, 247, 250, 269, 277, 284, 294, 316, 329, 334, 347, 355, 372, 379, 389, 401, 460, 472, 482, 491, 512, 514, 523, 549, 632, 652, 754, 766], "ζ = 1/2": [36, 45, 46, 49, 73, 80, 86, 88, 92, 94, 98, 100, 110, 112, 116, 116, 132, 136, 137, 140, 148, 154, 158, 166, 168, 177, 184, 187, 203, 218, 227, 234, 240, 245, 250, 272, 276, 280, 301, 315, 325, 332, 352, 353, 381, 381, 389, 394, 460, 481, 492, 497, 503, 513, 522, 545, 644, 645, 757, 763]}}, "density_of_states": {"bin_width_cm-1": 40, "percent_of_modes": [1, 11, 13, 12, 10, 7, 7, 6, 6, 5, 2, 3, 6, 4, 0, 0, 3, 1, 3, 0]}, "mean_frequency_cm-1": 269, "mean_frequency_by_element_cm-1": {"Ba": 101, "Sr": 111, "La": 146, "W": 178, "O": 359}, "debye_temperature_of_the_mean_frequency_K": 515, "widest_gap_cm-1": 68, "branch_groups": [{"branches": 48, "range_cm-1": [0, 413], "kinetic_energy_percent": {"O": 51, "Ba": 12, "Sr": 12, "La": 12, "W": 12}}, {"branches": 8, "range_cm-1": [453, 554], "kinetic_energy_percent": {"O": 98}}, {"branches": 2, "range_cm-1": [622, 690], "kinetic_energy_percent": {"O": 96}}, {"branches": 2, "range_cm-1": [740, 768], "kinetic_energy_percent": {"O": 99}}], "zero_point_energy_meV_per_atom": 50.0, "vibrational_free_energy_meV_per_atom": {"50 K": 49, "100 K": 46, "200 K": 32, "298 K": 8, "600 K": -103, "1000 K": -309}, "vibrational_entropy_J_per_K_mol_atoms": {"50 K": 3.0, "100 K": 8.8, "200 K": 19.1, "298 K": 27.0, "600 K": 42.8, "1000 K": 55.2}, "isochoric_heat_capacity_J_per_K_mol_atoms": {"50 K": 5.6, "100 K": 11.6, "200 K": 18.1, "298 K": 21.0, "600 K": 23.8, "1000 K": 24.5}, "isochoric_specific_heat_at_298_K_J_per_g_K": 0.327, "mean_on_site_force_constant_N_per_m": {"Ba": 101, "Sr": 83, "La": 215, "W": 487, "O": 151}, "rms_displacement_along_one_axis_at_298_K_Å": {"Ba": 0.092, "Sr": 0.117, "La": 0.077, "W": 0.062, "O": 0.111}, "rms_displacement_along_one_axis_at_0_K_Å": {"Ba": 0.038, "Sr": 0.047, "La": 0.033, "W": 0.027, "O": 0.064}, "rms_displacement_by_axis_at_298_K_Å": {"Ba": {"a": 0.094, "b": 0.097, "c": 0.085}, "Sr": {"a": 0.115, "b": 0.106, "c": 0.128}, "La": {"a": 0.079, "b": 0.075, "c": 0.076}, "W": {"a": 0.063, "b": 0.061, "c": 0.063}, "O": {"a": 0.11, "b": 0.11, "c": 0.112}}}, "ground_state": {"method": "r²SCAN+U", "program": "dft", "energy_above_hull_meV_per_atom": 78, "magnetic_order": "ferromagnetic", "kind_of_order_is_decided_in_this_method": false}, "notes_on_the_results": {"notes": ["The optical frequencies at Γ are without the shift of the longitudinal modes, which takes none above the highest.", "The zone's boundary is listed only where a wave doubles the cell. The softest mode there has 30% of its kinetic energy on Sr, 25% on O, 23% on La and 21% on Ba. O moves furthest.", "The forces are those of its calculated ferromagnetic order at 0 K.", "The remaining notes are on the crystal's structure and ground state.", "The lowest calculated mixture of competing phases rests on the fitted energy of W, with which that metal's compounds are usually off by 0.1 eV for each of its atoms, and seldom by over 0.3. Alloys and other metal-rich compounds of W are left out in r²SCAN+U, and one of them might lower the mixture.", "The magnetic order is undecided, since the lowest states are too close to rank with confidence.", "The gap depends on the order: in r²SCAN+U and on the same k-points, another state, with opposed spins and no net moment, has a gap that is 0.19 eV wider."]}, "run_times": {"this_property": ["r²SCAN+U single point, 289 runs (spin-polarised): from 26 s (20 atoms, 96 k-points) to 6.7 min (40 atoms, 48 k-points) on 16 vCPUs, summing to 12 h.", "PBEsol+U single point (20 atoms, 36 k-points, spin-polarised): 45 s on 4 vCPUs (Intel Xeon).", "PBEsol+U search for the lowest filling of the orbitals, 2 runs (20 atoms, 8 k-points, spin-polarised, light settings): 8 s to 2.2 min each on 4 vCPUs.", "PBEsol+U single point, 4 runs (20 atoms, spin-polarised): from 9 s (18 k-points, light settings) to 83 s (120 k-points) on 4 vCPUs (Intel Xeon), summing to 2.3 min.", "PBEsol+U relaxation (20 atoms, 36 k-points, spin-polarised, 8 steps): 47 s on 4 vCPUs (AMD EPYC 9R45).", "PBEsol+U single point with band energies, 3 runs (20 atoms, 120 k-points, spin-polarised): from 57 s (bands at 51 k-points) to 2.5 min (bands at 131 k-points) on 4 vCPUs (AMD EPYC), summing to 4.4 min.", "PBEsol+U DFPT permittivity and Born charges with their ground state (20 atoms, 60 k-points, 144-point k-mesh for the field's response in a reduced basis, spin-polarised): 3.7 min on 16 vCPUs (AMD EPYC).", "phonopy, phonon spectrum and thermal properties from given force constants (20 atoms): 7 s on 4 vCPUs (AMD EPYC).", "phonopy, phonon density of states from given force constants (20 atoms): 3 s on 4 vCPUs (AMD EPYC).", "phonopy, phonon dispersion from given force constants (20 atoms): 2 s on 4 vCPUs (AMD EPYC).", "Together these used 201 vCPU-hours."]}}